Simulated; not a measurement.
{"formula": "YAgZn4", "space_group": "P6/mmm", "property": "electric field gradients and quadrupole couplings", "method": {"name": "r²SCAN", "program": "dft", "known_error": "In our tests on 74 crystals, 83 quadrupole couplings of various elements lay typically 10% from the measured ones, and within 25% four times in five, though small ones can be far off."}, "notes": ["The gradients are for atoms at rest. Vzz is the tensor's principal value of largest size. A coupling is the size of eQVzz/h, for the isotope's tabulated quadrupole moment Q (Stone, IAEA, INDC(NDS)-0833, 2021)."], "caution": "Some of these results are doubtful; see the notes after them.", "values": {"sites": {"Y": {"Vzz_1e21_V_per_m2": -2.91, "asymmetry": 0.0}, "Ag": {"Vzz_1e21_V_per_m2": -2.52, "asymmetry": 0.0}, "Zn": {"Vzz_1e21_V_per_m2": 3.98, "asymmetry": 0.0, "Vzz_axis": "along c (towards a neighbouring Zn)", "isotope": "67Zn", "quadrupole_coupling_size_MHz": 11.7, "highest_NQR_line_MHz": 3.52}}}, "structure": {"cell": {"a": 4.321, "c": 6.511}, "sites": [["Y", "1a", 0, 0, 0], ["Ag", "1b", 0, 0, 0.5], ["Zn", "4h", "1/3", "2/3", 0.2856]], "relaxed_in": "r²SCAN", "starting_structure": "a calculated one from the Alexandria database"}, "ground_state": {"method": "r²SCAN", "program": "dft", "energy_above_hull_meV_per_atom": 46, "magnetic_order": "none"}, "notes_on_the_results": {"notes": ["At Y and Ag, a coarser mesh of k-points may change the gradient by up to a quarter, or by 0.04 × 10²¹ V/m² where it is small."]}, "run_times": {"this_property": ["r²SCAN single point with electric field gradients (6 atoms, 4,693 k-points): 10 s on 16 vCPUs (AMD EPYC).", "r²SCAN single point with electric field gradients (6 atoms, 2,250 k-points): 12 s on 4 vCPUs (AMD EPYC).", "Together these used 3.5 vCPU-minutes."]}}